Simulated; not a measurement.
{"formula": "Ba2ZnSi2O7", "space_group": "C2/c", "property": "point defect", "of": {"defect": "Zn vacancy"}, "method": {"name": "HSE06 supercell at one k-point, with the atoms held where r²SCAN left them after a search in PBEsol, and corrected for its size", "program": "VASP 6.6.1, with our DFT code for the band gap and the permittivities, and pydefect 0.10.1 for the correction", "known_error": "This sort of defect wasn't checked systematically, but donors' levels deeper than 0.1 eV were 0.3 eV from measured ones on average, and anion vacancies' 0.5 eV; it binds localised holes less deeply than our study in r²SCAN, by up to 2 eV in the widest gaps."}, "notes": ["Charges from +2 to −2 were calculated, in a supercell of 72 atoms whose images lie 9.6 Å apart. There, at one mean-value k-point, away from Γ, VASP relaxed 39 defect structures with PBEsol, and then, with r²SCAN, the best at each charge that the defect held. A relaxation stops, often at its first step in the second functional, once it is predicted to gain under 4 meV more in the first or 8 meV in the second, and that gain is counted. One that runs out of steps may have up to 50 meV left. The size correction (after Kumagai and Oba) uses a static permittivity of 7.6 to 9.8 by axis.", "At a charge of 0 or above, the vacancy's holes can bond the anions around it in many ways. So further starting structures brought those anions together, or moved one towards the empty site. The most promising new structures, if any, were also relaxed in r²SCAN, and count where it finds them clearly lower. A still lower one isn't ruled out.", "The remaining notes are on the crystal's structure and ground state.", "The gap in r²SCAN is typically 20 to 30% too narrow, by our tests."], "caution": "Some of these results are doubtful; see the notes after them.", "structure": {"cell": {"a": 8.44, "b": 10.74, "c": 8.448, "beta": 111.07}, "sites": [["Ba", "8f", 0.2263, 0.0424, 0.4738], ["Zn", "4e", 0, 0.7416, 0.25], ["Si", "8f", 0.1141, 0.2816, 0.1371], ["O", "4e", 0, 0.3333, 0.25], ["O", "8f", 0.0286, 0.3525, 0.9555], ["O", "8f", 0.1093, 0.1323, 0.1322], ["O", "8f", 0.199, 0.1573, 0.7649]], "relaxed_in": "r²SCAN", "starting_structure": "a measured one from the Crystallography Open Database"}, "values": {"host_band_gap_eV": 5.92, "stable_charges": null, "transition_levels": [{"charges": "+2/0", "above_valence_band_eV": null, "below_conduction_band_eV": null}, {"charges": "0/-2", "above_valence_band_eV": null, "below_conduction_band_eV": null}]}, "ground_state": {"method": "r²SCAN", "program": "our DFT code", "energy_above_hull_meV_per_atom": 0, "magnetic_order": "none"}, "notes_on_the_results": {"notes": ["VASP then ran HSE06 on five of the defect's structures and on the perfect cell, with the atoms held. Those are the states that were stable in r²SCAN or might become so, and the hybrid hasn't tested any other charge. The valence-band top is the perfect cell's highest level, moved by r²SCAN's step from its k-point to the true top, and the gap of 5.9 eV is HSE06's by our DFT code.", "The study in r²SCAN has these doubts. The closed shell at a charge of 0 came out unstable beside a stable open one, from whose structure it wasn't started. So a lower form or spin of it may have been missed, and its energy and levels aren't settled. By this method a hole also traps itself in the perfect crystal, by 0.57 eV, so no more than the rest of its depth binds it to the defect. The hybrid ran only on its structures, so a level beside a charge of 0 isn't settled here either.", "As the Fermi level rises through the gap, the defect's charge seems to go from +2 to 0, then −2. (+2/0) isn't settled, and came out 1.21 eV above the valence-band top and 4.71 eV below the conduction-band bottom. It takes more than one electron at once (negative U), and there the charge +1 lies 0.19 eV higher. (0/−2) isn't settled, and came out 1.73 eV above the valence-band top and 4.19 eV below the conduction-band bottom. It takes more than one electron at once (negative U), and there the charge −1 lies 0.13 eV higher.", "Counting from the valence-band top, the study from r²SCAN's energies, in the same gap, has (+2/+1) at 1.01 eV; (+1/−1) unsettled at 1.11 eV; (−1/−2) at 2.34 eV. That study's energy at a charge of −1 isn't plain r²SCAN's, whose self-interaction tends to spread a carrier. The trapped hole's energy is taken from its orbital, as calculated in the same structure without that carrier. Not all of that study's levels are settled.", "At a charge of −2, its 4 nearest O (at first 1.96 Å away) move about 0.25 Å outwards. At a charge of 0, its 4 nearest O (at first 1.96 Å away) move by up to 0.2 Å outwards and 0.3 Å inwards, and two O have formed a bond of 1.50 Å. At a charge of +2, its 4 nearest O (at first 1.96 Å away) move about 0.25 Å inwards, and 4 atoms have between them formed 2 O–O bonds of 1.50 Å.", "At a charge of +1, HSE06 leaves a force of 1.0 eV/Å, net of any in the perfect cell, on an atom of a localised state that misses being stable by 0.19 eV, so that state might gain up to some tenths of an eV by relaxing. With self-interaction taken out, the study in r²SCAN traps a hole 2.34 eV from the valence-band top, at a charge of −1. Methods can differ by half an eV or more on such a carrier, even on one structure.", "HSE06 often makes so wide a gap too narrow, by a few tenths of an eV or, in the widest, by over 2 eV, so levels may lie further from one edge or both than is given, and one just inside the true gap may be missed."]}, "run_times": {"this_property": ["Our DFT code, r²SCAN single point (24 atoms, 30 k-points): 13 s on 4 vCPUs (AMD EPYC).", "Our DFT code, HSE06 single point with band energies (24 atoms, 18 k-points, bands at 1 k-point): 77 s on 16 vCPUs (AMD EPYC).", "Our DFT code, r²SCAN single point with band energies (24 atoms, 63 k-points, bands at 4 k-points): 9 s on 16 vCPUs (AMD EPYC).", "Our DFT code, r²SCAN DFPT Γ-point phonons, permittivity and Born charges with their ground state (24 atoms, 30 k-points, further k-points of its own for the field's response): 55 s on 16 vCPUs (Intel Xeon).", "pydefect, finite-size charge corrections, 42 runs: 2 to 7 s each on 4 vCPUs (AMD EPYC), summing to 2.2 min.", "Its runs, timed or not, include those on the perfect crystal, and the semilocal search for the defect's structures."]}}